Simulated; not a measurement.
{"formula": "C2H5O2N", "space_group": "P3_1", "property": "band gap", "method": {"name": "HSE06, without phonons or spin–orbit coupling, but for the values that name the coupling", "program": "dft", "known_error": "In our tests on crystals of molecules or rare-gas atoms, HSE06's gap was 2 to 4.6 eV narrower than our G₀W₀'s and 3.8 narrower than one measured band gap, though 0.3 above one edge of absorption."}, "notes": ["HSE06's band edges were sought on its k-mesh, at points where the ground state's bands lie at or near their edges, and where its own levels pointed to a narrower gap. So a place that symmetry doesn't fix is usually taken from those bands, and is only rough.", "Coordinates of k are in the reciprocal axes of the conventional cell."], "structure": {"cell": {"a": 6.888, "c": 5.458}, "sites": [["C", "3a", -0.0024, 0.3924, 0], ["C", "3a", 0.4264, 0.0284, 0.9434], ["H", "3a", 0.0178, 0.2507, 0.593], ["H", "3a", 0.076, 0.5666, 0.3499], ["H", "3a", 0.0981, 0.8057, 0.0228], ["H", "3a", 0.1552, 0.0742, 0.0123], ["H", "3a", 0.5478, 0.2031, 0.9843], ["O", "3a", 0.0137, 0.232, 0.9111], ["O", "3a", 0.456, 0.4485, 0.2118], ["N", "3a", 0.0295, 0.2445, 0.402]], "relaxed_in": "r²SCAN+rVV10", "starting_structure": "a measured one from the Crystallography Open Database"}, "values": {"band_gap_eV": 6.88, "gap_type": "indirect", "valence_top_at": "near k = (0.33, 0, 0.25)", "conduction_bottom_at": "A", "least_direct_gap_eV": 6.93, "least_direct_gap_at": "near k = (0, 0, 0.32)", "band_gap_with_spin_orbit_eV": 6.88}, "measured": ["Measured: optical gap 4.86 eV (UV-vis transmission)."], "ground_state": {"method": "r²SCAN+rVV10", "program": "dft", "energy_above_hull_meV_per_atom": 89, "band_gap_eV": 5.52, "magnetic_order": "none"}, "notes_on_the_results": {"notes": ["Spin–orbit coupling doesn't change the gap in r²SCAN on this structure, and so is taken not to change HSE06's."]}, "run_times": {"this_property": ["HSE06 single point with band energies (30 atoms, 36 k-points, bands at 3 k-points): 35 s on 16 vCPUs (Intel Xeon).", "r²SCAN single point (30 atoms, 48 k-points): 16 s on 4 vCPUs (Intel Xeon).", "r²SCAN single point (30 atoms, 180 k-points): 11 s on 16 vCPUs (Intel Xeon).", "r²SCAN single point with band energies, 2 runs (30 atoms, 48 k-points): 9 s (bands at 32 k-points) and 12 s (bands at 64 k-points) on 16 vCPUs (Intel Xeon).", "r²SCAN+SOC single point with band energies (30 atoms, 48 k-points, with a search for the band edges over many further k-points): 14 s on 16 vCPUs (AMD EPYC).", "Together these used 23 vCPU-minutes.", "Of these, the runs added for a study of the band edges with spin–orbit coupling (methods run: r²SCAN, r²SCAN+SOC) used 13 vCPU-minutes.", "A calculation may also rest on runs that weren't added for it."]}}